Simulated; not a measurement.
{"material": "amorphous SiO₂/largely crystalline HfO₂ with an oxide layer of 50% In and 50% Li", "family": "dipole layers between amorphous silica and largely crystalline hafnia", "design": {"dopant": "Li", "codopant": "In", "share": 50}, "added_cations_1e14_per_cm2": {"In": 3.63, "Li": 3.63}, "method": "Learned potentials made this structure. NEP89 quenched the two films, and PET-MAD relaxed them, and then, with every mass set to 25 u, melted the middle of the stack at 5000 K, held it at 3200 K for 4.5 ps, cooled it to 1400 K in 9 ps and then to 100 K, and relaxed it. r²SCAN at 500 eV (PAW, Γ point, dipole correction) then relaxed it for up to 12 steps, towards 0.12 eV/Å. Atoms tagged 0 stayed where the potentials put them, and those tagged 2 moved as one body. The undoped stacks' and crystalline oxides' values were calculated beforehand in the DFT code, with the same PAW files. A threshold shift is the vacuum step of a blank, which is the same stack with a layer of HfO₂, less this stack's.", "check_against_measurements": "This method missed its check: for six elements, differences between mean shifts were 0.32 V off, where 0.25 was allowed and predicting no change gives 0.44. That supports a large change's direction, and not its size. The other quantities are unchecked. No measured shift was compared for In. No measured shift was compared for Li.", "limits": "There is no silicon channel, gate metal or fixed charge, and the layer was put at the interface by hand. The potentials have no explicit long-range electrostatics. PET-MAD's energies favour large dipoles more than r²SCAN's do, so it probably exaggerates differences between layers. The slab's free faces can set its gap. The melt's height is fixed by an assumed volume for each oxide, which the added thickness mostly repeats.", "note": "This is one small glass. Its step scatters from glass to glass by 0.6 to 1.2 V, depending on the layer, so only the mean of many is a prediction. A state's shares are as the DFT code divides it among the atoms, and another division would give other shares.", "zero_of_the_shifts": "The blank only adds HfO₂ to HfO₂, which should shift nothing, yet its vacuum step lies 0.26 ± 0.05 V from that of the stack with no layer, for an unknown cause. So the zero of these shifts is unsure by about that much, and those from the blank were mostly more negative than the measured ones.", "threshold_shift_of_all_cells_V": {"mean": -0.662, "standard_error": 0.074, "cells": 127, "mean_from_the_stack_with_no_layer": -0.394}, "r2SCAN": {"vacuum_step_hafnia_less_silica_eV": -0.123, "slab_gap_eV": 3.141, "highest_filled_state_shares": {"O": 0.95, "Si": 0.0, "Hf": 0.05, "In": 0.0, "Li": 0.0}, "lowest_empty_state_shares": {"O": 0.52, "Si": 0.03, "Hf": 0.07, "In": 0.36, "Li": 0.02}, "threshold_shift_V": -1.465, "largest_force_left_eV_per_angstrom": 0.113, "dopants": {"In": {"effective_coordination_number": 4.55, "oxygen_bond_angstrom": 2.115, "share_of_its_oxygens_on_Si": 0.33, "share_of_its_oxygens_on_Hf": 0.78}, "Li": {"effective_coordination_number": 2.8, "oxygen_bond_angstrom": 1.953, "share_of_its_oxygens_on_Si": 0.38, "share_of_its_oxygens_on_Hf": 0.77}}, "Si_O_Si_bridges": 42, "oxygens_on_one_Si": 12, "O_O_bonds": 0}, "structure_from_the_learned_potentials": {"cell_angstrom": [10.5, 10.5, 28.0], "elements": "O Si O O Si O O O O O O O Si Si O O Si Si O O Si O O O O O O Si Si O Si Si O Si Si Si O Si O O O Si Si O O O O O Si Si O O Si Si O O O O O O Si O O O O Si O O O O Si O O O O Hf O O Hf O O O O O O O Hf O O O O O O Hf O O O O Hf O O O Hf Hf O O Hf Hf O O O O O O O O Hf O Hf O Hf Hf O Hf O Hf O Hf O Hf Hf O Hf O O Hf O Hf Hf O O Hf O Hf O O In O O Li Li In O O Li O O In Li In", "tags": "1110101000100111000001001001111110110001010111110001001000010100101100101222221122111122212121221122121111222111111212221222212121112121222112111111111111111111", "positions_angstrom": [[4.681, 4.204, 10.271], [7.91, 6.781, 13.899], [0.962, 3.984, 12.001], [10.174, 3.996, 5.089], [4.543, 2.594, 10.715], [6.128, 1.006, 5.567], [5.422, 1.634, 9.829], [4.032, 7.667, 8.19], [0.287, 7.834, 7.405], [8.171, 8.088, 7.755], [3.888, 9.907, 12.972], [9.475, 1.37, 5.48], [5.433, 10.312, 6.461], [3.28, 4.114, 9.382], [10.061, 8.596, 9.687], [7.822, 0.983, 9.734], [9.619, 8.668, 8.155], [2.504, 10.096, 6.723], [2.319, 4.42, 5.468], [2.261, 8.677, 5.921], [0.765, 8.012, 5.861], [5.654, 5.845, 16.392], [1.303, 0.606, 6.35], [10.314, 9.224, 5.25], [5.656, 8.022, 11.899], [5.412, 8.695, 6.144], [7.575, 3.194, 5.391], [0.631, 7.823, 10.642], [4.898, 9.466, 11.774], [3.007, 2.552, 9.99], [7.108, 7.707, 11.204], [9.078, 0.763, 13.695], [10.266, 4.019, 9.641], [4.936, 7.294, 6.886], [5.192, 6.121, 14.869], [0.723, 4.84, 10.674], [6.409, 2.52, 7.693], [6.594, 1.3, 8.755], [6.242, 6.45, 7.333], [2.155, 5.077, 9.936], [8.523, 5.543, 8.313], [7.628, 0.132, 11.134], [10.264, 0.127, 6.134], [6.112, 0.106, 11.823], [0.093, 6.3, 10.824], [7.911, 8.163, 14.828], [6.925, 6.846, 9.854], [4.764, 7.653, 15.117], [9.132, 2.937, 5.798], [0.816, 5.0, 5.721], [6.099, 10.469, 7.944], [2.086, 7.789, 9.911], [6.217, 2.586, 6.068], [9.75, 4.507, 8.187], [0.732, 8.515, 12.027], [9.269, 3.171, 7.402], [0.504, 5.069, 7.319], [4.152, 6.164, 6.01], [0.719, 6.55, 5.157], [4.126, 9.409, 10.336], [3.755, 4.588, 6.24], [4.1, 5.063, 14.331], [2.544, 9.824, 8.315], [3.454, 4.271, 7.804], [7.775, 9.09, 10.724], [7.463, 6.754, 8.326], [4.692, 2.526, 12.297], [8.783, 0.707, 12.074], [3.888, 0.28, 6.32], [4.923, 3.544, 5.742], [3.228, 8.647, 9.209], [9.679, 10.195, 7.597], [6.339, 2.769, 18.737], [2.763, 2.562, 20.891], [0.038, 2.554, 21.086], [4.168, 7.804, 21.381], [2.796, 0.805, 22.842], [8.047, 0.806, 22.842], [1.138, 2.767, 13.542], [5.404, 0.454, 15.69], [0.031, 6.05, 21.09], [8.041, 4.305, 22.856], [1.304, 8.3, 14.953], [6.621, 6.541, 18.535], [4.262, 0.624, 19.038], [7.626, 0.686, 14.374], [9.414, 4.301, 21.381], [2.791, 4.302, 22.851], [0.357, 0.799, 22.9], [2.987, 5.802, 16.893], [2.755, 6.048, 20.894], [4.054, 4.698, 19.207], [8.005, 6.048, 20.896], [8.523, 6.046, 18.612], [8.014, 2.564, 20.895], [0.038, 9.549, 21.082], [4.899, 3.167, 16.504], [4.021, 7.722, 19.157], [1.505, 2.553, 22.473], [8.044, 7.802, 22.846], [9.837, 6.487, 17.014], [5.603, 7.808, 22.911], [2.485, 5.976, 18.806], [5.098, 7.66, 17.294], [2.549, 2.623, 17.332], [9.111, 4.29, 19.381], [4.167, 4.305, 21.38], [6.756, 2.556, 22.478], [5.284, 9.553, 21.089], [10.146, 2.702, 17.481], [9.337, 0.798, 19.277], [1.091, 4.098, 15.171], [9.132, 7.918, 19.279], [1.239, 4.51, 18.977], [9.344, 9.387, 16.839], [0.353, 7.802, 22.906], [5.325, 1.489, 17.509], [5.607, 0.805, 22.903], [9.419, 7.8, 21.378], [5.6, 4.305, 22.91], [10.273, 9.516, 18.635], [4.173, 0.807, 21.377], [2.792, 7.801, 22.848], [6.751, 6.054, 22.481], [5.288, 2.557, 21.088], [7.384, 10.053, 15.999], [5.281, 6.056, 21.095], [9.97, 7.912, 15.524], [2.762, 9.552, 20.893], [8.35, 2.523, 18.584], [3.063, 3.969, 15.917], [2.951, 2.413, 14.469], [1.504, 9.549, 22.473], [1.337, 8.171, 18.638], [8.014, 9.552, 20.894], [1.239, 2.536, 18.688], [0.35, 4.3, 22.907], [9.424, 0.801, 21.376], [6.754, 9.553, 22.475], [1.354, 0.356, 18.632], [8.0, 4.359, 17.203], [1.5, 6.049, 22.477], [7.4, 1.083, 17.288], [2.92, 9.538, 18.712], [1.513, 1.078, 12.517], [9.955, 9.998, 14.202], [1.438, 9.727, 13.416], [3.64, 9.07, 16.975], [9.276, 6.113, 14.479], [7.21, 8.806, 19.291], [1.642, 1.358, 10.686], [5.759, 4.584, 17.999], [6.539, 5.911, 13.958], [9.823, 2.165, 14.054], [3.011, 8.112, 15.495], [6.468, 9.018, 17.48], [8.068, 7.042, 12.302], [4.562, 1.187, 13.957], [4.694, 4.431, 12.692], [9.795, 4.459, 16.128]]}, "structure_after_r2SCAN": {"cell_angstrom": [10.5, 10.5, 28.0], "elements": "O Si O O Si O O O O O O O Si Si O O Si Si O O Si O O O O O O Si Si O Si Si O Si Si Si O Si O O O Si Si O O O O O Si Si O O Si Si O O O O O O Si O O O O Si O O O O Si O O O O Hf O O Hf O O O O O O O Hf O O O O O O Hf O O O O Hf O O O Hf Hf O O Hf Hf O O O O O O O O Hf O Hf O Hf Hf O Hf O Hf O Hf O Hf Hf O Hf O O Hf O Hf Hf O O Hf O Hf O O In O O Li Li In O O Li O O In Li In", "tags": "1110101000100111000001001001111110110001010111110001001000010100101100101222221122111122212121221122121111222111111212221222212121112121222112111111111111111111", "positions_angstrom": [[4.75, 4.265, 10.2], [7.741, 6.877, 13.884], [0.98, 3.944, 11.969], [10.174, 3.996, 5.089], [4.606, 2.686, 10.726], [6.128, 1.006, 5.567], [5.435, 1.681, 9.828], [4.032, 7.667, 8.19], [0.287, 7.834, 7.405], [8.171, 8.088, 7.755], [3.9, 10.055, 12.905], [9.475, 1.37, 5.48], [5.433, 10.312, 6.461], [3.314, 4.156, 9.39], [10.054, 8.542, 9.68], [7.849, 1.018, 9.705], [9.619, 8.668, 8.155], [2.504, 10.096, 6.723], [2.319, 4.42, 5.468], [2.261, 8.677, 5.921], [0.765, 8.012, 5.861], [5.63, 6.052, 16.336], [1.303, 0.606, 6.35], [10.314, 9.224, 5.25], [5.666, 8.121, 11.879], [5.412, 8.695, 6.144], [7.575, 3.194, 5.391], [0.652, 7.875, 10.677], [4.914, 9.568, 11.743], [3.046, 2.618, 10.054], [7.108, 7.785, 11.185], [8.96, 0.9, 13.728], [10.273, 4.086, 9.654], [4.936, 7.294, 6.886], [5.034, 6.289, 14.852], [0.757, 4.879, 10.688], [6.409, 2.52, 7.693], [6.594, 1.3, 8.755], [6.242, 6.45, 7.333], [2.174, 5.112, 9.927], [8.523, 5.543, 8.313], [7.653, 0.194, 11.121], [10.264, 0.127, 6.134], [6.14, 0.18, 11.767], [0.175, 6.342, 10.956], [7.724, 8.278, 14.785], [6.932, 6.898, 9.849], [4.518, 7.788, 15.088], [9.132, 2.937, 5.798], [0.816, 5.0, 5.721], [6.099, 10.469, 7.944], [2.11, 7.824, 9.952], [6.217, 2.586, 6.068], [9.75, 4.507, 8.187], [0.716, 8.699, 11.993], [9.269, 3.171, 7.402], [0.504, 5.069, 7.319], [4.152, 6.164, 6.01], [0.719, 6.55, 5.157], [4.164, 9.455, 10.294], [3.755, 4.588, 6.24], [3.978, 5.168, 14.371], [2.544, 9.824, 8.315], [3.454, 4.271, 7.804], [7.822, 9.15, 10.72], [7.463, 6.754, 8.326], [4.769, 2.65, 12.312], [8.757, 0.811, 12.094], [3.888, 0.28, 6.32], [4.923, 3.544, 5.742], [3.244, 8.668, 9.216], [9.679, 10.195, 7.597], [6.177, 2.943, 18.747], [2.601, 2.72, 20.886], [-0.124, 2.712, 21.08], [4.005, 7.962, 21.376], [2.634, 0.963, 22.836], [7.885, 0.964, 22.837], [1.06, 2.893, 13.633], [5.24, 0.624, 15.722], [-0.131, 6.208, 21.085], [7.879, 4.463, 22.851], [1.07, 8.306, 15.002], [6.46, 6.716, 18.539], [4.107, 0.772, 19.026], [7.488, 0.856, 14.373], [9.252, 4.459, 21.376], [2.629, 4.46, 22.846], [0.195, 0.957, 22.895], [2.937, 6.076, 16.888], [2.593, 6.206, 20.888], [3.894, 4.874, 19.183], [7.843, 6.206, 20.89], [8.351, 6.199, 18.651], [7.852, 2.722, 20.89], [-0.124, 9.707, 21.077], [4.786, 3.382, 16.513], [3.881, 7.896, 19.161], [1.343, 2.711, 22.468], [7.882, 7.96, 22.841], [9.675, 6.603, 17.056], [5.441, 7.966, 22.906], [2.328, 6.182, 18.814], [4.912, 7.806, 17.266], [2.465, 2.723, 17.342], [8.987, 4.444, 19.376], [4.005, 4.463, 21.375], [6.594, 2.714, 22.473], [5.122, 9.711, 21.084], [10.009, 2.835, 17.491], [9.175, 0.94, 19.272], [0.975, 4.25, 15.23], [8.971, 8.066, 19.278], [1.116, 4.681, 18.857], [9.146, 9.5, 16.869], [0.191, 7.96, 22.9], [5.162, 1.688, 17.523], [5.445, 0.963, 22.898], [9.257, 7.958, 21.373], [5.438, 4.463, 22.904], [10.109, 9.673, 18.657], [4.011, 0.965, 21.372], [2.63, 7.96, 22.843], [6.589, 6.212, 22.476], [5.126, 2.715, 21.083], [7.219, 10.229, 16.015], [5.119, 6.214, 21.089], [9.73, 7.999, 15.574], [2.6, 9.71, 20.887], [8.183, 2.679, 18.6], [2.955, 4.142, 15.964], [2.897, 2.605, 14.514], [1.342, 9.707, 22.468], [1.184, 8.311, 18.665], [7.852, 9.71, 20.888], [1.124, 2.684, 18.678], [0.188, 4.458, 22.902], [9.262, 0.959, 21.37], [6.592, 9.712, 22.47], [1.194, 0.507, 18.612], [7.83, 4.475, 17.236], [1.338, 6.207, 22.472], [7.233, 1.244, 17.303], [2.769, 9.697, 18.696], [1.49, 1.151, 12.741], [9.804, 10.123, 14.267], [1.288, 9.777, 13.551], [3.403, 9.154, 16.951], [9.049, 6.183, 14.55], [7.022, 8.951, 19.278], [1.638, 1.581, 10.935], [5.616, 4.78, 17.982], [6.331, 6.054, 13.857], [9.717, 2.299, 14.081], [2.665, 7.808, 15.723], [6.272, 9.179, 17.443], [8.032, 7.09, 12.3], [4.44, 1.305, 13.953], [4.952, 4.488, 12.904], [9.643, 4.572, 16.18]]}, "run_times": ["melt and quench of 2 cells with the learned potential PET-MAD, 64 runs (160 atoms): 4,083 to 8,524 s each on 4 vCPUs (AMD EPYC).", "r²SCAN relaxation, 127 runs (160 atoms): 105 to 904 s each on 16 vCPUs (AMD EPYC, Intel Xeon).", "HSE06 single point, 4 runs (160 atoms): 442 to 1,433 s each on 16 vCPUs (AMD EPYC, Intel Xeon)."]}